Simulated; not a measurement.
{"formula": "ScRhGa2", "space_group": "Cmcm", "property": "optical response and colour of a metal", "method": {"name": "r²SCAN", "program": "dft", "known_error": "In our tests on 21 metals, its reflectance near 633 nm missed the measured one by 4 percentage points in the median, but by 19 to 28 in copper, TiN and AuAl₂, and in an earlier test by 38 in VN."}, "notes": ["The spectrum is that of independent particles, without local fields or spin–orbit coupling. The free electrons' damping isn't calculated, but taken as 0.1 eV. The transitions between bands are smeared by 0.1 eV, and their lifetimes, which would smooth peaks and dips, are left out.", "A reflectance is a flat surface's at normal incidence, and the colour is that of its mirror reflection in daylight. They and ε are means over polarisations. The film is free-standing and has that mean ε, and the sunlight is AM1.5G. The sphere is far smaller than the wavelength, and a value for a range is a mean over photon energy.", "The lowest plasmon is taken as the first energy at which ε₁ rises through zero with an ε₂ under 2, or under 5 if that zero is sharp. The strongest peak of energy loss can lie far higher. Over 8 eV ε₁ often grazes zero, so the plasmon can be many eV wide, and another zero could have counted. Its energy hasn't been tested against measurement."], "structure": {"cell": {"a": 4.211, "b": 9.624, "c": 6.518}, "sites": [["Sc", "4c", 0, 0.0808, 0.25], ["Rh", "4c", 0, 0.7981, 0.25], ["Ga", "8f", 0, 0.3674, 0.051]], "relaxed_in": "r²SCAN", "starting_structure": "a guess, made by putting other elements into a structure that a learned potential had relaxed, and scaling its cell"}, "values": {"unscreened_plasma_energy_of_free_electrons_eV": 4.97, "least_unscreened_plasma_energy_over_polarisations_eV": 4.7, "polarisation_of_plasmon_and_onset": "along a", "lowest_plasmon_eV": 15.6, "interband_onset_eV": null, "reflectance_percent": {"450 nm": 47, "550 nm": 46, "633 nm": 56, "650 nm": 57}, "permittivity_at_633_nm": {"ε1": -3.6, "ε2": 14}, "interband_ε2": {"0.5 eV": 49, "0.75 eV": 39, "1 eV": 27, "1.25 eV": 18, "1.5 eV": 19, "2 eV": 13, "3 eV": 13, "5 eV": 9.1}, "plasmonic_quality_−ε1/ε2_at_633_nm": 0.25, "colour_CIELAB": {"L*": 75, "a*": 6, "b*": 2, "C*": 6}, "sunlight_absorbed_by_an_opaque_piece_percent": 41, "daylight_through_a_10_nm_film_percent": 33, "width_of_hyperbolic_range_eV": 0.0, "absorption_of_a_small_sphere_in_water_um2_per_um3": {"400 to 700 nm": 18, "700 to 1350 nm": 6.2}, "mean_interband_ε2_from_800_to_2500_nm": 28}, "ground_state": {"method": "r²SCAN", "program": "dft", "energy_above_hull_meV_per_atom": 25, "magnetic_order": "none"}, "notes_on_the_results": {"notes": ["The free electrons' plasma energy is 4.97 eV (5.4 along a, 4.7 along b and 4.7 along c). The plasmon is given for light polarised along a, where the crystal conducts best. That polarisation's ε₁ first rises through zero at 2.65 eV, but with an ε₂ of 8.4 that is too damped to count as a plasmon. The lowest zero that is sharp, or has little loss, is the plasmon at 15.60 eV.", "For light polarised along a, the ε₂ of the transitions between bands is already over 1 at 0.3 eV, the lowest energy that is looked at, so no onset is given. A clear window, in which it stays under 1 just above the plasmon, is looked for only where the plasmon lies under 5 eV.", "At 633 nm, by axis, ε is −8.7 + 12i along a, 1.9 + 16i along b and −3.9 + 14i along c. Depending on the polarisation, it reflects 64% along a, 49% along b and 54% along c, a contrast of 15 points.", "The absorption of a small sphere of it in water has no strong, clear peak between 0.5 and 5 eV, but rises to 57 μm² per μm³ by 5 eV. The sphere's plasmon needs ε₁ near −3.5 and a small ε₂.", "From 2.68 eV to 4.63 eV, ε₁ is negative for one polarisation and positive for another, and that is the widest of several such stretches. But to count as hyperbolic it has to be larger in size than ε₂ in both, and no such range is 0.05 eV wide. Within that stretch it comes nearest at 3.28 eV, where ε is 4.1 + 9.5i along a, −4.4 + 11i along b and −2.4 + 14i along c."]}, "run_times": {"this_property": ["r²SCAN single point with independent-particle optics (8 atoms, 480 k-points, 240-point k-mesh for the optics, 116 bands, k·p interpolation between the k-points): 3.2 min on 4 vCPUs (Intel Xeon)."]}}